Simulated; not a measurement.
{"formula": "LiVOsGe", "space_group": "F-43m", "property": "spin–orbit splittings at the band edges", "method": {"name": "r²SCAN with spin–orbit coupling", "program": "dft", "known_error": "In our tests on 11 semiconductors with no atom heavier than tellurium, r²SCAN's split-off energies were typically 5% under the measured ones (in Carrier and Wei, arXiv:cond-mat/0403409), while its gaps are usually too narrow, and its spin splittings have had only one test against measurement (Sakano et al., arXiv:1205.3005)."}, "notes": ["The bands, and so the gap, were made self-consistent with spin–orbit coupling, with no atom moved.", "Coordinates of k are in the reciprocal axes of the conventional cell.", "The remaining notes are on the crystal's structure and ground state.", "In an intermetallic compound, boride, carbide or silicide of a transition metal, the gap in r²SCAN can be too wide as well as too narrow."], "caution": "Some of these results are doubtful; see the notes after them.", "values": {"r²SCAN_gap_without_the_coupling_eV": 0.38, "r²SCAN_gap_with_the_coupling_eV": 0.31, "valence_top_at": "near k = (0.49, 0.49, 0.49)", "conduction_bottom_at": "X", "valence_spin_splitting_meV": 15, "valence_spin_splitting_coefficient_α_eV_Å": 0.29, "conduction_spin_splitting_meV": 0, "conduction_spin_splitting_coefficient_α_eV_Å": "under 0.05"}, "structure": {"cell": {"a": 5.934}, "sites": [["Li", "4a", 0, 0, 0], ["V", "4c", 0.25, 0.25, 0.25], ["Os", "4b", 0.5, 0.5, 0.5], ["Ge", "4d", 0.75, 0.75, 0.75]], "relaxed_in": "r²SCAN", "starting_structure": "a calculated one from the Open Quantum Materials Database"}, "ground_state": {"method": "r²SCAN", "program": "dft", "energy_above_hull_meV_per_atom": 0, "magnetic_order": "none"}, "notes_on_the_results": {"notes": ["r²SCAN's gap with the coupling, 0.31 eV, is well under HSE06's with spin–orbit coupling, 0.64, which can make the spin splittings many times too large.", "Without the coupling, neither edge is a threefold level that lies clear of the other bands, so no split-off energy is given.", "Spins at the valence edge: the band's two branches lie 15 meV apart. The edge lies 0.025 Å⁻¹ from L, where time reversal makes them meet, and 1.9 meV higher than the band there. Near L they part by 2αk, with a linear coefficient α of 0.29 eV Å along [1 1 1] and next to nothing across it. The two branches carry next to no spin.", "Spins at the conduction edge: the band's two branches lie within 1 meV of each other. Near X they have no splitting that is linear in k, or one with a coefficient under 0.05 eV Å. The fit gives about 0.023, which is too small to be resolved here."]}, "run_times": {"this_property": ["r²SCAN+SOC single point with band energies (4 atoms, 7×7×7 k-mesh, with a search for the band edges over many further k-points): 13 s on 4 vCPUs (Intel Xeon)."]}}